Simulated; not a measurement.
{"series": "XPS lines: the dangling bond left at site 106 in a stack of SiO₂ on relaxed Si₀.₅Ge₀.₅(001), and in stacks of the same bonding, by the channel's share of Ge", "what_changes": "the channel's share of Ge. The atom with the hole differs too, as each member says", "about": "These values are gathered from the members' own records, and the series may have further members that aren't given here. A pair of members is compared in the methods that have both. The methods disagree on it if two put it in opposite orders, each by more than any stated margin, and it's otherwise too close to tell if one is within that margin. Signs are counted likewise. A percentage is null where the mean size is within the margin. Agreement between methods doesn't show that they're right.", "quantities": [{"quantity": "the change that the defect makes in an atom's Ge 2p binding energy, in eV, with the defect in charge −1", "methods_and_checks": [{"for": ["50%: a dangling bond on Ge, backed by two Si and one Ge (built at H106), 0.7 Å into the Si₀.₅Ge₀.₅ from interface 1: Ge102, 0.0 Å from the defect's centre, with bonds to two Si and one Ge"], "about": "XPS binding energies by ΔSCF in VASP 6.6.1, with plane waves to 420 eV and PAW potentials, in the screened hybrid HSE06, the meta-GGA r²SCAN and the GGA PBEsol, each self-consistent. A binding energy is the total energy with one core electron taken from one atom, less the ground state's, with the atoms held. The valence electrons relax about the hole. The hole is spherical and has no spin, and the other core electrons are frozen, so there are no multiplets, spin–orbit splittings, satellites or widths. The structures were relaxed beforehand in our DFT code's HSE06. The runs have the one k-point (¼, ¼, ¼). The electron leaves the cell, and the hole's periodic images are removed by this study's own solution of Komsa and Pasquarello's model, with the layers' calculated optical permittivities. That leaves a lone hole at its nearest interface, with the thick layer on each side going on for ever, and with any layer of under 8.5 Å between them as it is. No layer has free carriers. The defect has the lowest form that a search found near its site, from starts that were built by rule or proposed by learned potentials. It's named as it was built, and its bonds show what it became. Only a few of the added and near atoms have a hole. Most near ones were picked for a bond to an added atom or for the largest change of their potential in our DFT code, so they aren't typical. Each charge has the spin that a search for lower electronic states found in our DFT code, and keeps it with the hole. Of the charges that stayed at the defect, those given are up to three that HSE06 has lowest as the Fermi level crosses the gap of Si₀.₅Ge₀.₅, with the one at its top, and the neutral one of a bare O vacancy. None under −4 was tried, and those over +4 only for some impurities and added protons. The defect's own images are removed by that model too, with static permittivities, and its cell is lined up with the clean stack at the far atoms. Each binding energy is calculated as a difference from the same line in a gas. A shift uses no measured value. The valence edge of Si₀.₅Ge₀.₅ is its bulk's, at the layer's middle in the clean stack, in each functional's own bands, and a crystal's includes spin–orbit coupling. Its distance from this cell's last filled level is our DFT code's, with r²SCAN's for PBEsol. A measurement from the Fermi level is higher by that level's height over the edge. Against measurements, this study's HSE06 values (r²SCAN's at metals) were off on average by 0.32 eV (28.4%) in 55 shifts of atoms at interfaces or defects (with the right sign in 50 of the 51 of 0.3 eV or more), 0.33 eV (12.1%) in 16 shifts between layers (with the right sign in 16 of the 16 of 0.3 eV or more) and 0.42 eV (42% of a typical shift of 1 eV) in 38 lines counted from another element's or from a metal's Fermi level. Our marks are 25% with nine right signs in ten for each of the first two groups, and 0.5 eV for the third. By those, the first misses. Without GeO₂'s values, whose miss led us to change Ge's PAW file, the first group was 0.29 eV (26.6%) off, and the first misses. 49 more measured values have no calculated one. A measured peak's assignment to a bonding is itself often inferred, and some were measured on another shell, as Ga's and Ge's 3d. Of the shifts in the first two groups, Ge's 5 were 0.70 eV (39%) off, too small. As a test of the frozen core, HSE06's shifts between gas molecules were set against all-electron ΔSCF in PySCF: Ge 2p was, on average over 4 shifts, 0.04 eV (1%) too large. Each value is one atom's, in one small model, and atoms of one bonding differ by a few tenths of an eV in a glass. The core is frozen but for the hole."}, {"for": ["75%: a dangling bond on Ge, backed by two Si and one Ge (built at H106), 0.7 Å into the Si₀.₂₅Ge₀.₇₅ from interface 1: Ge102, 0.0 Å from the defect's centre, with bonds to two Si and one Ge"], "about": "XPS binding energies by ΔSCF in VASP 6.6.1, with plane waves to 420 eV and PAW potentials, in the screened hybrid HSE06, the meta-GGA r²SCAN and the GGA PBEsol, each self-consistent. A binding energy is the total energy with one core electron taken from one atom, less the ground state's, with the atoms held. The valence electrons relax about the hole. The hole is spherical and has no spin, and the other core electrons are frozen, so there are no multiplets, spin–orbit splittings, satellites or widths. The structures were relaxed beforehand in our DFT code's HSE06. The runs have the one k-point (¼, ¼, ¼). The electron leaves the cell, and the hole's periodic images are removed by this study's own solution of Komsa and Pasquarello's model, with the layers' calculated optical permittivities. That leaves a lone hole at its nearest interface, with the thick layer on each side going on for ever, and with any layer of under 8.5 Å between them as it is. No layer has free carriers. The defect has the lowest form that a search found near its site, from starts that were built by rule or proposed by learned potentials. It's named as it was built, and its bonds show what it became. Only a few of the added and near atoms have a hole. Most near ones were picked for a bond to an added atom or for the largest change of their potential in our DFT code, so they aren't typical. Each charge has the spin that a search for lower electronic states found in our DFT code, and keeps it with the hole. Of the charges that stayed at the defect, those given are up to three that HSE06 has lowest as the Fermi level crosses the gap of Si₀.₂₅Ge₀.₇₅, with the one at its top, and the neutral one of a bare O vacancy. None under −4 was tried, and those over +4 only for some impurities and added protons. The defect's own images are removed by that model too, with static permittivities, and its cell is lined up with the clean stack at the far atoms. Each binding energy is calculated as a difference from the same line in a gas. A shift uses no measured value. The valence edge of Si₀.₂₅Ge₀.₇₅ is its bulk's, at the layer's middle in the clean stack, in each functional's own bands, and a crystal's includes spin–orbit coupling. Its distance from this cell's last filled level is our DFT code's, with r²SCAN's for PBEsol. A measurement from the Fermi level is higher by that level's height over the edge. Against measurements, this study's HSE06 values (r²SCAN's at metals) were off on average by 0.32 eV (28.4%) in 55 shifts of atoms at interfaces or defects (with the right sign in 50 of the 51 of 0.3 eV or more), 0.33 eV (12.1%) in 16 shifts between layers (with the right sign in 16 of the 16 of 0.3 eV or more) and 0.42 eV (42% of a typical shift of 1 eV) in 38 lines counted from another element's or from a metal's Fermi level. Our marks are 25% with nine right signs in ten for each of the first two groups, and 0.5 eV for the third. By those, the first misses. Without GeO₂'s values, whose miss led us to change Ge's PAW file, the first group was 0.29 eV (26.6%) off, and the first misses. 49 more measured values have no calculated one. A measured peak's assignment to a bonding is itself often inferred, and some were measured on another shell, as Ga's and Ge's 3d. Of the shifts in the first two groups, Ge's 5 were 0.70 eV (39%) off, too small. As a test of the frozen core, HSE06's shifts between gas molecules were set against all-electron ΔSCF in PySCF: Ge 2p was, on average over 4 shifts, 0.04 eV (1%) too large. Each value is one atom's, in one small model, and atoms of one bonding differ by a few tenths of an eV in a glass. The core is frozen but for the hole."}], "members": [{"member": "50%: a dangling bond on Ge, backed by two Si and one Ge (built at H106), 0.7 Å into the Si₀.₅Ge₀.₅ from interface 1: Ge102, 0.0 Å from the defect's centre, with bonds to two Si and one Ge", "HSE06": -1.46, "r²SCAN": -1.45, "PBEsol": -1.26}, {"member": "75%: a dangling bond on Ge, backed by two Si and one Ge (built at H106), 0.7 Å into the Si₀.₂₅Ge₀.₇₅ from interface 1: Ge102, 0.0 Å from the defect's centre, with bonds to two Si and one Ge", "HSE06": -1.42, "r²SCAN": -1.4, "PBEsol": -1.22}], "agreement": {"margin": 0.1, "all methods": {"on_each_member's_sign": {"agree": 2, "disagree": 0}, "on_each_pair's_order": {"agree": 0, "disagree": 0, "too_close_to_tell": 1}}, "r²SCAN against HSE06": {"on_each_member's_sign": {"agree": 2, "disagree": 0}, "on_each_pair's_order": {"agree": 0, "disagree": 0, "too_close_to_tell": 1}, "mean_difference": 0.015, "mean_absolute_difference_as_percent_of_the_mean_size": 1.0, "mean_absolute_difference_in_changes_between_members_as_percent_of_their_mean_size": null}, "PBEsol against HSE06": {"on_each_member's_sign": {"agree": 2, "disagree": 0}, "on_each_pair's_order": {"agree": 0, "disagree": 0, "too_close_to_tell": 1}, "mean_difference": 0.2, "mean_absolute_difference_as_percent_of_the_mean_size": 13.9, "mean_absolute_difference_in_changes_between_members_as_percent_of_their_mean_size": null}}}, {"quantity": "the change that the defect makes in an atom's O 1s binding energy, in eV, with the defect in charge −1", "methods_and_checks": [{"for": ["50%: a dangling bond on Ge, backed by two Si and one Ge (built at H106), 0.7 Å into the Si₀.₅Ge₀.₅ from interface 1: O209, 3.4 Å from the defect's centre, with bonds to two Si"], "about": "XPS binding energies by ΔSCF in VASP 6.6.1, with plane waves to 420 eV and PAW potentials, in the screened hybrid HSE06, the meta-GGA r²SCAN and the GGA PBEsol, each self-consistent. A binding energy is the total energy with one core electron taken from one atom, less the ground state's, with the atoms held. The valence electrons relax about the hole. The hole is spherical and has no spin, and the other core electrons are frozen, so there are no multiplets, spin–orbit splittings, satellites or widths. The structures were relaxed beforehand in our DFT code's HSE06. The runs have the one k-point (¼, ¼, ¼). The electron leaves the cell, and the hole's periodic images are removed by this study's own solution of Komsa and Pasquarello's model, with the layers' calculated optical permittivities. That leaves a lone hole at its nearest interface, with the thick layer on each side going on for ever, and with any layer of under 8.5 Å between them as it is. No layer has free carriers. The defect has the lowest form that a search found near its site, from starts that were built by rule or proposed by learned potentials. It's named as it was built, and its bonds show what it became. Only a few of the added and near atoms have a hole. Most near ones were picked for a bond to an added atom or for the largest change of their potential in our DFT code, so they aren't typical. Each charge has the spin that a search for lower electronic states found in our DFT code, and keeps it with the hole. Of the charges that stayed at the defect, those given are up to three that HSE06 has lowest as the Fermi level crosses the gap of Si₀.₅Ge₀.₅, with the one at its top, and the neutral one of a bare O vacancy. None under −4 was tried, and those over +4 only for some impurities and added protons. The defect's own images are removed by that model too, with static permittivities, and its cell is lined up with the clean stack at the far atoms. Each binding energy is calculated as a difference from the same line in a gas, and put on an absolute scale by the measured O 1s at 539.9 eV in H₂O (as given in Huang, J. Chem. Theory Comput., 20, 7990, 2024). A shift uses no measured value. The valence edge of Si₀.₅Ge₀.₅ is its bulk's, at the layer's middle in the clean stack, in each functional's own bands, and a crystal's includes spin–orbit coupling. Its distance from this cell's last filled level is our DFT code's, with r²SCAN's for PBEsol. A measurement from the Fermi level is higher by that level's height over the edge. Against measurements, this study's HSE06 values (r²SCAN's at metals) were off on average by 0.32 eV (28.4%) in 55 shifts of atoms at interfaces or defects (with the right sign in 50 of the 51 of 0.3 eV or more), 0.33 eV (12.1%) in 16 shifts between layers (with the right sign in 16 of the 16 of 0.3 eV or more) and 0.42 eV (42% of a typical shift of 1 eV) in 38 lines counted from another element's or from a metal's Fermi level. Our marks are 25% with nine right signs in ten for each of the first two groups, and 0.5 eV for the third. By those, the first misses. Without GeO₂'s values, whose miss led us to change Ge's PAW file, the first group was 0.29 eV (26.6%) off, and the first misses. 49 more measured values have no calculated one. A measured peak's assignment to a bonding is itself often inferred, and some were measured on another shell, as Ga's and Ge's 3d. Of the shifts in the first two groups, O's 12 were 0.50 eV (32.1%) off. As a test of the frozen core, HSE06's shifts between gas molecules were set against all-electron ΔSCF in PySCF: O 1s was, on average over 15 shifts, 0.02 eV (1%) off. Each value is one atom's, in one small model, and atoms of one bonding differ by a few tenths of an eV in a glass. The core is frozen but for the hole."}, {"for": ["75%: a dangling bond on Ge, backed by two Si and one Ge (built at H106), 0.7 Å into the Si₀.₂₅Ge₀.₇₅ from interface 1: O209, 3.4 Å from the defect's centre, with bonds to two Si"], "about": "XPS binding energies by ΔSCF in VASP 6.6.1, with plane waves to 420 eV and PAW potentials, in the screened hybrid HSE06, the meta-GGA r²SCAN and the GGA PBEsol, each self-consistent. A binding energy is the total energy with one core electron taken from one atom, less the ground state's, with the atoms held. The valence electrons relax about the hole. The hole is spherical and has no spin, and the other core electrons are frozen, so there are no multiplets, spin–orbit splittings, satellites or widths. The structures were relaxed beforehand in our DFT code's HSE06. The runs have the one k-point (¼, ¼, ¼). The electron leaves the cell, and the hole's periodic images are removed by this study's own solution of Komsa and Pasquarello's model, with the layers' calculated optical permittivities. That leaves a lone hole at its nearest interface, with the thick layer on each side going on for ever, and with any layer of under 8.5 Å between them as it is. No layer has free carriers. The defect has the lowest form that a search found near its site, from starts that were built by rule or proposed by learned potentials. It's named as it was built, and its bonds show what it became. Only a few of the added and near atoms have a hole. Most near ones were picked for a bond to an added atom or for the largest change of their potential in our DFT code, so they aren't typical. Each charge has the spin that a search for lower electronic states found in our DFT code, and keeps it with the hole. Of the charges that stayed at the defect, those given are up to three that HSE06 has lowest as the Fermi level crosses the gap of Si₀.₂₅Ge₀.₇₅, with the one at its top, and the neutral one of a bare O vacancy. None under −4 was tried, and those over +4 only for some impurities and added protons. The defect's own images are removed by that model too, with static permittivities, and its cell is lined up with the clean stack at the far atoms. Each binding energy is calculated as a difference from the same line in a gas, and put on an absolute scale by the measured O 1s at 539.9 eV in H₂O (as given in Huang, J. Chem. Theory Comput., 20, 7990, 2024). A shift uses no measured value. The valence edge of Si₀.₂₅Ge₀.₇₅ is its bulk's, at the layer's middle in the clean stack, in each functional's own bands, and a crystal's includes spin–orbit coupling. Its distance from this cell's last filled level is our DFT code's, with r²SCAN's for PBEsol. A measurement from the Fermi level is higher by that level's height over the edge. Against measurements, this study's HSE06 values (r²SCAN's at metals) were off on average by 0.32 eV (28.4%) in 55 shifts of atoms at interfaces or defects (with the right sign in 50 of the 51 of 0.3 eV or more), 0.33 eV (12.1%) in 16 shifts between layers (with the right sign in 16 of the 16 of 0.3 eV or more) and 0.42 eV (42% of a typical shift of 1 eV) in 38 lines counted from another element's or from a metal's Fermi level. Our marks are 25% with nine right signs in ten for each of the first two groups, and 0.5 eV for the third. By those, the first misses. Without GeO₂'s values, whose miss led us to change Ge's PAW file, the first group was 0.29 eV (26.6%) off, and the first misses. 49 more measured values have no calculated one. A measured peak's assignment to a bonding is itself often inferred, and some were measured on another shell, as Ga's and Ge's 3d. Of the shifts in the first two groups, O's 12 were 0.50 eV (32.1%) off. As a test of the frozen core, HSE06's shifts between gas molecules were set against all-electron ΔSCF in PySCF: O 1s was, on average over 15 shifts, 0.02 eV (1%) off. Each value is one atom's, in one small model, and atoms of one bonding differ by a few tenths of an eV in a glass. The core is frozen but for the hole."}], "members": [{"member": "50%: a dangling bond on Ge, backed by two Si and one Ge (built at H106), 0.7 Å into the Si₀.₅Ge₀.₅ from interface 1: O209, 3.4 Å from the defect's centre, with bonds to two Si", "HSE06": -0.77, "r²SCAN": -0.74, "PBEsol": -0.67}, {"member": "75%: a dangling bond on Ge, backed by two Si and one Ge (built at H106), 0.7 Å into the Si₀.₂₅Ge₀.₇₅ from interface 1: O209, 3.4 Å from the defect's centre, with bonds to two Si", "HSE06": -0.74, "r²SCAN": -0.7, "PBEsol": -0.64}], "agreement": {"margin": 0.1, "all methods": {"on_each_member's_sign": {"agree": 2, "disagree": 0}, "on_each_pair's_order": {"agree": 0, "disagree": 0, "too_close_to_tell": 1}}, "r²SCAN against HSE06": {"on_each_member's_sign": {"agree": 2, "disagree": 0}, "on_each_pair's_order": {"agree": 0, "disagree": 0, "too_close_to_tell": 1}, "mean_difference": 0.035, "mean_absolute_difference_as_percent_of_the_mean_size": 4.6, "mean_absolute_difference_in_changes_between_members_as_percent_of_their_mean_size": null}, "PBEsol against HSE06": {"on_each_member's_sign": {"agree": 2, "disagree": 0}, "on_each_pair's_order": {"agree": 0, "disagree": 0, "too_close_to_tell": 1}, "mean_difference": 0.1, "mean_absolute_difference_as_percent_of_the_mean_size": 13.2, "mean_absolute_difference_in_changes_between_members_as_percent_of_their_mean_size": null}}}, {"quantity": "the change that the defect makes in an atom's O 1s binding energy, in eV, with the defect in charge 0", "methods_and_checks": [{"for": ["50%: a dangling bond on Ge, backed by two Si and one Ge (built at H106), 0.9 Å into the Si₀.₅Ge₀.₅ from interface 1: O209, 3.3 Å from the defect's centre, with bonds to two Si"], "about": "XPS binding energies by ΔSCF in VASP 6.6.1, with plane waves to 420 eV and PAW potentials, in the screened hybrid HSE06, the meta-GGA r²SCAN and the GGA PBEsol, each self-consistent. A binding energy is the total energy with one core electron taken from one atom, less the ground state's, with the atoms held. The valence electrons relax about the hole. The hole is spherical and has no spin, and the other core electrons are frozen, so there are no multiplets, spin–orbit splittings, satellites or widths. The structures were relaxed beforehand in our DFT code's HSE06. The runs have the one k-point (¼, ¼, ¼). The electron leaves the cell, and the hole's periodic images are removed by this study's own solution of Komsa and Pasquarello's model, with the layers' calculated optical permittivities. That leaves a lone hole at its nearest interface, with the thick layer on each side going on for ever, and with any layer of under 8.5 Å between them as it is. No layer has free carriers. The defect has the lowest form that a search found near its site, from starts that were built by rule or proposed by learned potentials. It's named as it was built, and its bonds show what it became. Only a few of the added and near atoms have a hole. Most near ones were picked for a bond to an added atom or for the largest change of their potential in our DFT code, so they aren't typical. Each charge has the spin that a search for lower electronic states found in our DFT code, and keeps it with the hole. Of the charges that stayed at the defect, those given are up to three that HSE06 has lowest as the Fermi level crosses the gap of Si₀.₅Ge₀.₅, with the one at its top, and the neutral one of a bare O vacancy. None under −4 was tried, and those over +4 only for some impurities and added protons. The defect's own images are removed by that model too, with static permittivities, and its cell is lined up with the clean stack at the far atoms. Each binding energy is calculated as a difference from the same line in a gas, and put on an absolute scale by the measured O 1s at 539.9 eV in H₂O (as given in Huang, J. Chem. Theory Comput., 20, 7990, 2024). A shift uses no measured value. The valence edge of Si₀.₅Ge₀.₅ is its bulk's, at the layer's middle in the clean stack, in each functional's own bands, and a crystal's includes spin–orbit coupling. Its distance from this cell's last filled level is our DFT code's, with r²SCAN's for PBEsol. A measurement from the Fermi level is higher by that level's height over the edge. Against measurements, this study's HSE06 values (r²SCAN's at metals) were off on average by 0.32 eV (28.4%) in 55 shifts of atoms at interfaces or defects (with the right sign in 50 of the 51 of 0.3 eV or more), 0.33 eV (12.1%) in 16 shifts between layers (with the right sign in 16 of the 16 of 0.3 eV or more) and 0.42 eV (42% of a typical shift of 1 eV) in 38 lines counted from another element's or from a metal's Fermi level. Our marks are 25% with nine right signs in ten for each of the first two groups, and 0.5 eV for the third. By those, the first misses. Without GeO₂'s values, whose miss led us to change Ge's PAW file, the first group was 0.29 eV (26.6%) off, and the first misses. 49 more measured values have no calculated one. A measured peak's assignment to a bonding is itself often inferred, and some were measured on another shell, as Ga's and Ge's 3d. Of the shifts in the first two groups, O's 12 were 0.50 eV (32.1%) off. As a test of the frozen core, HSE06's shifts between gas molecules were set against all-electron ΔSCF in PySCF: O 1s was, on average over 15 shifts, 0.02 eV (1%) off. Each value is one atom's, in one small model, and atoms of one bonding differ by a few tenths of an eV in a glass. The core is frozen but for the hole."}, {"for": ["75%: a dangling bond on Ge, backed by two Si and one Ge (built at H106), 0.9 Å into the Si₀.₂₅Ge₀.₇₅ from interface 1: O209, 3.3 Å from the defect's centre, with bonds to two Si"], "about": "XPS binding energies by ΔSCF in VASP 6.6.1, with plane waves to 420 eV and PAW potentials, in the screened hybrid HSE06, the meta-GGA r²SCAN and the GGA PBEsol, each self-consistent. A binding energy is the total energy with one core electron taken from one atom, less the ground state's, with the atoms held. The valence electrons relax about the hole. The hole is spherical and has no spin, and the other core electrons are frozen, so there are no multiplets, spin–orbit splittings, satellites or widths. The structures were relaxed beforehand in our DFT code's HSE06. The runs have the one k-point (¼, ¼, ¼). The electron leaves the cell, and the hole's periodic images are removed by this study's own solution of Komsa and Pasquarello's model, with the layers' calculated optical permittivities. That leaves a lone hole at its nearest interface, with the thick layer on each side going on for ever, and with any layer of under 8.5 Å between them as it is. No layer has free carriers. The defect has the lowest form that a search found near its site, from starts that were built by rule or proposed by learned potentials. It's named as it was built, and its bonds show what it became. Only a few of the added and near atoms have a hole. Most near ones were picked for a bond to an added atom or for the largest change of their potential in our DFT code, so they aren't typical. Each charge has the spin that a search for lower electronic states found in our DFT code, and keeps it with the hole. Of the charges that stayed at the defect, those given are up to three that HSE06 has lowest as the Fermi level crosses the gap of Si₀.₂₅Ge₀.₇₅, with the one at its top, and the neutral one of a bare O vacancy. None under −4 was tried, and those over +4 only for some impurities and added protons. The defect's own images are removed by that model too, with static permittivities, and its cell is lined up with the clean stack at the far atoms. Each binding energy is calculated as a difference from the same line in a gas, and put on an absolute scale by the measured O 1s at 539.9 eV in H₂O (as given in Huang, J. Chem. Theory Comput., 20, 7990, 2024). A shift uses no measured value. The valence edge of Si₀.₂₅Ge₀.₇₅ is its bulk's, at the layer's middle in the clean stack, in each functional's own bands, and a crystal's includes spin–orbit coupling. Its distance from this cell's last filled level is our DFT code's, with r²SCAN's for PBEsol. A measurement from the Fermi level is higher by that level's height over the edge. Against measurements, this study's HSE06 values (r²SCAN's at metals) were off on average by 0.32 eV (28.4%) in 55 shifts of atoms at interfaces or defects (with the right sign in 50 of the 51 of 0.3 eV or more), 0.33 eV (12.1%) in 16 shifts between layers (with the right sign in 16 of the 16 of 0.3 eV or more) and 0.42 eV (42% of a typical shift of 1 eV) in 38 lines counted from another element's or from a metal's Fermi level. Our marks are 25% with nine right signs in ten for each of the first two groups, and 0.5 eV for the third. By those, the first misses. Without GeO₂'s values, whose miss led us to change Ge's PAW file, the first group was 0.29 eV (26.6%) off, and the first misses. 49 more measured values have no calculated one. A measured peak's assignment to a bonding is itself often inferred, and some were measured on another shell, as Ga's and Ge's 3d. Of the shifts in the first two groups, O's 12 were 0.50 eV (32.1%) off. As a test of the frozen core, HSE06's shifts between gas molecules were set against all-electron ΔSCF in PySCF: O 1s was, on average over 15 shifts, 0.02 eV (1%) off. Each value is one atom's, in one small model, and atoms of one bonding differ by a few tenths of an eV in a glass. The core is frozen but for the hole."}], "members": [{"member": "50%: a dangling bond on Ge, backed by two Si and one Ge (built at H106), 0.9 Å into the Si₀.₅Ge₀.₅ from interface 1: O209, 3.3 Å from the defect's centre, with bonds to two Si", "HSE06": -0.04, "r²SCAN": -0.05}, {"member": "75%: a dangling bond on Ge, backed by two Si and one Ge (built at H106), 0.9 Å into the Si₀.₂₅Ge₀.₇₅ from interface 1: O209, 3.3 Å from the defect's centre, with bonds to two Si", "HSE06": -0.03, "r²SCAN": -0.05}], "agreement": {"margin": 0.1, "r²SCAN against HSE06": {"on_each_member's_sign": {"agree": 0, "disagree": 0, "too_close_to_tell": 2}, "on_each_pair's_order": {"agree": 0, "disagree": 0, "too_close_to_tell": 1}, "mean_difference": -0.015, "mean_absolute_difference_as_percent_of_the_mean_size": null, "mean_absolute_difference_in_changes_between_members_as_percent_of_their_mean_size": null}}}]}